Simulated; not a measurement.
{"formula": "La6BiS4", "space_group": "Cmcm", "property": "orbital make-up of the electronic states", "method": {"name": "r²SCAN+rVV10, with Löwdin's projections of the states", "program": "our DFT code", "known_error": "In our tests on 61 crystals, our DFT code and VASP agreed within 0.05 eV on a centre and 1 point on a share nine times in ten, but another choice of orbitals often changes a share by 10 to 60% of itself, and typically moves a centre by 0.1 eV, or by 0.3 for an early metal's d and 0.7 for a metal's p."}, "notes": ["Our DFT code projects the states on free atoms' orbitals, made orthogonal by Löwdin's method, and our own script averages over energy, so counts and shares are approximate.", "A shell's centre is the mean energy of the middle 80% of its filled states, over all its element's atoms, and its marks are the means around their 10% and 90% points. Its count includes its share of the bonds, so a formally empty shell has one too.", "Energies are from the Fermi level, and states are counted down to −12 eV, or −17 for La 5d, Bi 6s, Bi 6p and S 3p. A shell may have gaps between its marks, so its centre is a mean and needn't be a level. Weight in a distant band can pull a mark far out, and the centre too.", "Densities of states are of both spins, and are converged to about 5%, except beside narrow peaks and in dips. Those at the Fermi level are averaged over about 0.1 eV, so beside a steep edge they take in its tail.", "The rest of the states lies in shells that aren't named, such as most elements' outer s, or in no orbital, as between the atoms. Most metals' empty p shells aren't projected on, so their neighbours' counts and shares take in part of that weight.", "The d shell of La is wide enough to take in part of the neighbours' states, so its weight in the filled states and at the Fermi level can be too high.", "The f shell of La is empty in the free atom, so its count is mixed in from other states, and its weight in the filled states and at the Fermi level depends much on the projection.", "These states are calculated without spin–orbit coupling, which would split Bi 6p."], "caution": "The crystal's structure or ground state is in some doubt; see the notes after the results.", "structure": {"cell": {"a": 4.262, "b": 13.676, "c": 21.302}, "sites": [["La", "4a", 0, 0, 0], ["La", "4c", 0, 0.1576, 0.25], ["La", "8f", 0, 0.2693, 0.586], ["La", "8f", 0, 0.4596, 0.1568], ["Bi", "4c", 0, 0.8387, 0.25], ["S", "8f", 0, 0.0947, 0.1218], ["S", "8f", 0, 0.3611, 0.0376]], "relaxed_in": "r²SCAN+rVV10", "starting_structure": "a calculated one from the Alexandria database"}, "values": {"filled_shells": {"La 5d": {"electrons_per_atom": 2.1, "centre_eV": -2.7, "lower_mark_eV": null, "upper_mark_eV": -0.2}, "La 4f": {"electrons_per_atom": 0.2, "centre_eV": -2.24, "lower_mark_eV": -4.9, "upper_mark_eV": -0.1}, "Bi 6s": {"electrons_per_atom": 1.6, "centre_eV": -10.97, "lower_mark_eV": -11.1, "upper_mark_eV": -10.9}, "Bi 6p": {"electrons_per_atom": 3.6, "centre_eV": -2.56, "lower_mark_eV": -3.2, "upper_mark_eV": -1.7}, "S 3p": {"electrons_per_atom": 4.4, "centre_eV": -4.63, "lower_mark_eV": -5.3, "upper_mark_eV": -4.0}}, "states_at_the_fermi_level_per_eV_per_atom": 0.67, "mean_states_per_eV_per_atom_in_ranges_from_the_fermi_level": {"−1.5 to 0 eV": 0.43, "−0.3 to 0 eV": 0.64, "0 to 0.3 eV": 0.72, "0 to 1.5 eV": 1.02}, "shares_at_the_fermi_level_percent": {"La 5d": 76, "La 4f": 13, "S 3p": 4, "Bi 6p": 1, "the rest": 7}, "states_at_the_fermi_level_per_eV_per_atom_of_its_element": {"La 5d": 0.93, "La 4f": 0.16, "Bi 6s": 0.006, "Bi 6p": 0.075, "S 3p": 0.069}}, "ground_state": {"method": "r²SCAN+rVV10", "program": "our DFT code", "energy_above_hull_meV_per_atom": 45, "magnetic_order": "antiferromagnetic"}, "notes_on_the_results": {"notes": ["Part of La 5d lies far down, among the s bands, which pull its lower mark down to −8.2 eV, so that isn't given as a value.", "Within 1.5 eV of the Fermi level the density of states, per eV and atom and averaged over about 0.1 eV, is highest (2.60) at the upper end of that range. Within 1.5 eV of the Fermi level it is lowest (0.14) at the lower end of that range.", "The remaining notes are on the crystal's structure and ground state.", "Only some starts reach its moments, and DFT often gives such a metal moments that the real one lacks, so this one's may not be real."]}, "run_times": {"this_property": ["Our DFT code, r²SCAN+rVV10 single point with density of states (44 atoms, 72 k-points, 320-point k-mesh for the density of states, spin-polarised): 13 min on 16 vCPUs (Intel Xeon)."]}}